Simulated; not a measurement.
{"film": "amorphous InGaZnO₄ of low density (4.75 g/cm³)", "defect": "one H in an oxygen vacancy", "method": "Plane-wave PAW DFT in VASP 6.6.1, with the potentials In_d, Ga_d_GW, Zn, O and H, at 450 eV, in a periodic amorphous cell of about 72 metal atoms, made self-consistent at the one k-point (¼, ¼, ¼). Each run begins with a rough one in PBEsol, which in a charged cell gives a BRMIX warning, as it starts from neutral atoms. Every run is a single point at a structure that r²SCAN relaxed in our DFT code, in a cell that a learned potential had quenched. A defect's structure is a minimum from a search about one site. It needn't be the lowest there, nor its charge the stable one. The cell has one defect for about 100 O, and a uniform background cancels any charge. Its O are matched to the perfect film's by the least movement, which also names any vacant site, and a distance from the defect is from the nearest of that site and its H. r²SCAN and LAK are meta-GGAs, and HSE06 is a screened hybrid. A hyperfine coupling, as ESR or ENDOR sees it, is between the cell's one unpaired electron and a nucleus, with the atoms at rest, scalar relativity and no spin–orbit coupling. It has an isotropic (Fermi contact) part and a dipolar one, and its principal values include both. The core's polarisation is included for O, and left out for the metals. The nuclear g-factors are 5.586 for ¹H, −0.758 for ¹⁷O, 1.231 for ¹¹⁵In, 1.344 for ⁶⁹Ga and 0.350 for ⁶⁷Zn, from PySCF's table. An atom's spin is that within its own sphere, so the atoms' spins add up to less than one, and H's small sphere holds only about 37% of a neutral H atom's. The spread is the share of the atoms over which the spin lies, by the participation ratio of their spins' sizes. The pattern's standard deviation is that in field of all the ESR lines together, resolved splittings included, from the couplings of all the cell's In, Ga and H, taken as those isotopes, over all directions, at a g of 2 and in a much greater field. It isn't one line's width, and where one nucleus gives most of it, ESR may see separate lines. In, Ga and Zn count as bonded to O within 2.65, 2.35 and 2.5 Å, and to H within 2.45, 2.2 and 2.25, and H to O within 1.3.", "film's_making": "The film is modelled by 8 cubic, periodic and stoichiometric cells of 168 atoms, with no surface and no hydrogen of their own. A learned potential cooled each from a melt, at 10 K/ps from 1,900 to 700 K, in a swollen box that it then released, which left it less dense, with wider voids. r²SCAN relaxed the cells to zero pressure, though a cube keeps a shear stress of about 1 GPa, and aged them: it put a vacancy (neutral, and +2) or a proton at each O, or a hydride beside each metal atom, relaxed, undid that and relaxed again, and kept any form that was over 0.04 eV lower with no O–O or metal–metal bond. A wider search can still find lower ones. A sputtered or ALD film isn't made so, and its structure may differ.", "known_errors": "Such a form is almost never the stable one, and many sites have none. Of about 2,100, 99% lay over the mean of the two neighbouring charges in HSE06, and a neutral H atom by 1.7 to 3.2 eV. In eight small radicals in r²SCAN, each element's largest principal values were on average within 3% of those of PySCF with all electrons. In another, whose spin lies in a p orbital of O, r²SCAN's isotropic part there was 50% too large, and HSE06's 4%. At a Zn with spin in its d shell, the core's term that is left out can exceed the isotropic coupling. In six defects' cells in r²SCAN, four k-points moved the largest isotropic coupling by at most 3%, though in three the gap closed, so a larger cell, which wasn't tried, might not hold the electron so. LAK's and HSE06's values are at r²SCAN's structure, and would differ at their own. No second code has repeated a film.", "lab_check": "Against the largest principal values at ten nuclei, of interstitial Zn in ZnSe, H in CaF₂, muonium in MgO and the radicals ZnH, GaO and InO, HSE06's median miss was 5%, with eight within 30%, which passes our bars of 15% and three quarters. r²SCAN's was 5%, and LAK's 6%. But the only Ga and In among them, in GaO and InO, were 46 and 68% too small in HSE06, 30 and 44% in r²SCAN, and 10 and 12% in LAK. We found no measured coupling of a vacancy, or in a film.", "series": "Hyperfine couplings: single H atoms in oxygen vacancies in amorphous InGaZnO₄ of low density (4.75 g/cm³)", "cell": {"name": "cell 8, site 152, from a later search", "atoms_with_no_defect": "In24 Ga24 Zn24 O96", "side_Å": 13.98, "film's_density_g/cm³": 4.75}, "charge": "0", "hydrogen_is": "H on metal", "metals_about_the_vacant_site_in_the_perfect_film": "In2Zn", "atoms_within_4_Å_of_the_defect_or_described_below,_by_their_numbers_in_this_cell,_xyz_in_Å": "the vacant site: 0.42 -0.06 -0.38; H 167: 0.00 0.00 0.00; Zn 52: -0.47 -0.26 1.60; In 11: 2.47 -0.33 -0.79; In 21: -1.23 1.62 -0.63; O 86: -2.17 0.83 1.36; O 123: 1.91 0.03 -2.88; O 101: 2.82 1.48 0.25; O 76: 0.16 3.07 -0.03; O 117: -2.85 0.24 -1.16; Ga 37: 0.16 -0.04 -3.46; O 82: 0.75 -0.02 3.03; O 73: -0.84 1.44 -2.83; Ga 26: -3.24 -0.42 0.48; O 155: -2.68 -2.18 0.72; O 87: -1.32 -1.11 -3.49; O 97: -1.67 -1.21 3.18; In 12: 1.90 3.19 1.12; In 18: 2.83 0.66 -4.74; O 158: 4.39 -1.06 -0.35", "about_this_form": ["In r²SCAN this form's highest filled level lies over the conduction edge or within 0.3 eV of it, so in a larger cell the band may take its electrons."], "electrons": "one more than O²⁻, OH⁻, H⁻ and H₂ need", "spin's_spread": {"r²SCAN": 0.024, "LAK": 0.025, "HSE06": 0.021}, "atom_with_the_most_spin_in_its_sphere": {"r²SCAN": "In 11", "LAK": "In 11", "HSE06": "In 11"}, "nuclei,_which_are_any_H_and_the_atoms_with_the_most_spin_or_contact_density": [{"nucleus": "¹H of atom 167", "neighbours_(and_how_many_O_each_metal_has)": "Zn at 1.68 Å (3 O), In at 2.13 Å (5 O); nearest O at 2.69 and 3.08 Å", "spin_in_s,_p_and_d": {"r²SCAN": "0.014 0.001 0.000", "LAK": "0.015 0.001 0.000", "HSE06": "0.012 0.001 0.000"}, "isotropic_coupling_MHz": {"r²SCAN": 57.9, "LAK": 62.3, "HSE06": 46.8}, "principal_values_MHz": {"r²SCAN": [52.9, 53.8, 67.0], "LAK": [57.4, 58.3, 71.3], "HSE06": [41.4, 42.3, 56.8]}}, {"nucleus": "¹¹⁵In of atom 11", "neighbours": "O at 2.10, 2.11 and 2.19 Å; nearest metal Ga at 3.35 Å", "from_the_defect_Å": 2.1, "in_the_perfect_film": "O at 2.06, 2.08, 2.08 and 2.09 Å; nearest metal Ga at 3.28 Å", "moved_from_there_Å": 0.33, "spin_in_s,_p_and_d": {"r²SCAN": "0.214 0.077 -0.002", "LAK": "0.220 0.075 -0.007", "HSE06": "0.249 0.073 0.002"}, "isotropic_coupling_MHz": {"r²SCAN": 6863, "LAK": 6931, "HSE06": 7205}, "principal_values_MHz": {"r²SCAN": [6785, 6788, 7017], "LAK": [6849, 6852, 7092], "HSE06": [7122, 7127, 7367]}}, {"nucleus": "¹⁷O of atom 158", "neighbours_(and_how_many_O_each_metal_has)": "Zn at 1.88 Å (3 O), Zn at 1.95 Å (4 O), In at 2.10 Å (3 O)", "from_the_defect_Å": 4.09, "in_the_perfect_film": "Zn at 1.91 Å (3 O), Zn at 1.98 Å (4 O), In at 2.08 Å (4 O)", "moved_from_there_Å": 0.23, "spin_in_s,_p_and_d": {"r²SCAN": "0.011 0.070 0.000", "LAK": "0.011 0.077 0.000", "HSE06": "0.011 0.072 0.000"}, "isotropic_coupling_MHz": {"r²SCAN": -98, "LAK": -98, "HSE06": -98}, "principal_values_MHz": {"r²SCAN": [-84, -85, -126], "LAK": [-85, -86, -125], "HSE06": [-83, -84, -127]}}, {"nucleus": "¹⁷O of atom 123", "neighbours_(and_how_many_O_each_metal_has)": "Ga at 1.84 Å (4 O), In at 2.17 Å (6 O), In at 2.19 Å (3 O)", "from_the_defect_Å": 2.91, "in_the_perfect_film": "Ga at 1.85 Å (4 O), In at 2.09 Å (4 O), In at 2.17 Å (6 O)", "moved_from_there_Å": 0.04, "spin_in_s,_p_and_d": {"r²SCAN": "0.013 0.040 0.000", "LAK": "0.013 0.045 0.000", "HSE06": "0.014 0.039 0.000"}, "isotropic_coupling_MHz": {"r²SCAN": -121, "LAK": -120, "HSE06": -126}, "principal_values_MHz": {"r²SCAN": [-113, -113, -136], "LAK": [-112, -113, -135], "HSE06": [-118, -118, -142]}}, {"nucleus": "¹¹⁵In of atom 18", "neighbours": "O at 2.09, 2.17, 2.19, 2.34, 2.36 and 2.40 Å; nearest metal Ga at 3.00 Å", "from_the_defect_Å": 5.04, "in_the_perfect_film": "O at 2.09, 2.17, 2.19, 2.32, 2.34 and 2.35 Å; nearest metal Ga at 2.99 Å", "moved_from_there_Å": 0.04, "spin_in_s,_p_and_d": {"r²SCAN": "0.012 0.006 0.001", "LAK": "0.012 0.006 0.000", "HSE06": "0.012 0.006 0.001"}, "isotropic_coupling_MHz": {"r²SCAN": 389, "LAK": 326, "HSE06": 340}, "principal_values_MHz": {"r²SCAN": [382, 383, 402], "LAK": [319, 320, 339], "HSE06": [333, 334, 354]}}, {"nucleus": "⁶⁷Zn of atom 52", "neighbours": "O at 1.90, 2.03 and 2.20 Å; H at 1.68 Å; nearest metal Zn at 2.68 Å", "from_the_defect_Å": 1.68, "in_the_perfect_film": "O at 1.84, 1.87 and 2.00 Å; nearest metal Zn at 2.93 Å", "moved_from_there_Å": 0.51, "spin_in_s,_p_and_d": {"r²SCAN": "0.006 0.005 0.004", "LAK": "0.006 0.005 0.005", "HSE06": "0.006 0.004 0.003"}, "isotropic_coupling_MHz": {"r²SCAN": 26.9, "LAK": 26.0, "HSE06": 25.6}, "principal_values_MHz": {"r²SCAN": [25.0, 26.2, 29.5], "LAK": [24.0, 25.2, 28.8], "HSE06": [24.0, 24.9, 28.0]}}, {"nucleus": "¹¹⁵In of atom 21", "neighbours": "O at 2.05, 2.11, 2.19, 2.23 and 2.34 Å; H at 2.13 Å; nearest metal Zn at 3.01 Å", "from_the_defect_Å": 2.13, "in_the_perfect_film": "O at 2.08, 2.13, 2.22, 2.23, 2.24 and 2.32 Å; nearest metal Zn at 2.96 Å", "moved_from_there_Å": 0.15, "spin_in_s,_p_and_d": {"r²SCAN": "0.005 0.006 0.002", "LAK": "0.005 0.006 0.002", "HSE06": "0.006 0.006 0.002"}, "isotropic_coupling_MHz": {"r²SCAN": 147, "LAK": 135, "HSE06": 152}, "principal_values_MHz": {"r²SCAN": [140, 141, 162], "LAK": [127, 127, 151], "HSE06": [145, 145, 167]}}], "ESR_pattern's_standard_deviation_mT": {"whole": {"r²SCAN": 705.6, "LAK": 712.2, "HSE06": 740.4}, "without_the_nucleus_that_adds_most": {"r²SCAN": 43.0, "LAK": 36.5, "HSE06": 38.4}}, "run_times": ["r²SCAN single point with spin, and hyperfine couplings, in VASP (168 atoms): 1,663 s on 16 vCPUs (Intel Xeon).", "LAK single point with spin, and hyperfine couplings, in VASP (168 atoms): 2,269 s on 16 vCPUs (Intel Xeon).", "HSE06 single point with spin, and hyperfine couplings, in VASP (168 atoms): 3,558 s on 32 vCPUs (Intel Xeon)."]}